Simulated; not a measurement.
{"formula": "C7H6N6O2", "space_group": "P-1", "property": "orbital make-up of the electronic states", "method": {"name": "r²SCAN+rVV10, with Löwdin's projections of the states", "program": "our DFT code", "known_error": "In our tests on 61 crystals, our DFT code and VASP agreed within 0.05 eV on a centre and 1 point on a share nine times in ten, but another choice of orbitals often changes a share by 10 to 60% of itself, and typically moves a centre by 0.1 eV, or by 0.3 for an early metal's d and 0.7 for a metal's p."}, "notes": ["Our DFT code projects the states on free atoms' orbitals, made orthogonal by Löwdin's method, and our own script averages over energy, so counts and shares are approximate.", "A shell's centre is the mean energy of the middle 80% of its filled states, over all its element's atoms, and its marks are the means around their 10% and 90% points. Its count includes its share of the bonds, so a formally empty shell has one too.", "Energies are from the valence-band top, and states are counted down to −12 eV. A shell may have gaps between its marks, so its centre is a mean and needn't be a level. Weight in a distant band can pull a mark far out, and the centre too.", "The shares of the highest filled and the lowest empty state are means over any states that are degenerate with them. Those within 0.3 eV can differ, since a flatter band nearby can outweigh that state.", "The rest of the states lies in shells that aren't named, such as most elements' outer s, or in no orbital, as between the atoms.", "The remaining notes are on the crystal's structure and ground state.", "In a crystal of molecules, the gap in r²SCAN+rVV10 was typically 35 to 45% narrower than by G₀W₀ in our tests."], "caution": "Some of these results are doubtful; see the notes after them.", "structure": {"cell": {"a": 7.797, "b": 7.756, "c": 8.447, "alpha": 70.5, "beta": 72.28, "gamma": 60.77}, "sites": [["C", "2i", 0.0266, 0.1937, 0.1721], ["C", "2i", 0.0251, 0.1052, 0.7418], ["C", "2i", 0.0792, 0.9049, 0.8308], ["C", "2i", 0.1267, 0.7923, 0.3548], ["C", "2i", 0.1829, 0.0905, 0.2643], ["C", "2i", 0.2323, 0.8917, 0.3582], ["C", "2i", 0.3583, 0.3171, 0.1377], ["H", "2i", 0.0149, 0.6491, 0.8935], ["H", "2i", 0.1611, 0.6379, 0.4256], ["H", "2i", 0.2025, 0.8284, 0.8996], ["H", "2i", 0.3251, 0.2741, 0.9244], ["H", "2i", 0.3517, 0.8172, 0.432], ["H", "2i", 0.4276, 0.4424, 0.8934], ["O", "2i", 0.054, 0.397, 0.7106], ["O", "2i", 0.2821, 0.1108, 0.8172], ["N", "2i", 0.1276, 0.2118, 0.7555], ["N", "2i", 0.2891, 0.1932, 0.2659], ["N", "2i", 0.3307, 0.1867, 0.4145], ["N", "2i", 0.3475, 0.3637, 0.9727], ["N", "2i", 0.4175, 0.3019, 0.3755], ["N", "2i", 0.4389, 0.3859, 0.2065]], "relaxed_in": "r²SCAN+rVV10", "starting_structure": "a measured one from the Crystallography Open Database"}, "values": {"filled_shells": {"C 2p": {"electrons_per_atom": 2.7, "centre_eV": -5.19, "lower_mark_eV": -10.0, "upper_mark_eV": -1.3}, "H 1s": {"electrons_per_atom": 0.6, "centre_eV": -6.49, "lower_mark_eV": -10.1, "upper_mark_eV": -3.6}, "O 2p": {"electrons_per_atom": 4.4, "centre_eV": -3.81, "lower_mark_eV": -8.5, "upper_mark_eV": -1.6}, "N 2p": {"electrons_per_atom": 3.1, "centre_eV": -5.05, "lower_mark_eV": -10.2, "upper_mark_eV": -0.8}}, "shares_within_0.3_eV_of_the_valence_band_top_percent": {"N 2p": 84, "C 2p": 12, "O 2p": 2, "the rest": 2}, "shares_within_0.3_eV_of_the_conduction_band_bottom_percent": {"O 2p": 40, "N 2p": 29, "C 2p": 28, "the rest": 3}, "shares_of_the_highest_filled_state_percent": {"N 2p": 87, "C 2p": 10, "O 2p": 1, "the rest": 2}, "shares_of_the_lowest_empty_state_percent": {"O 2p": 40, "C 2p": 29, "N 2p": 28, "the rest": 3}}, "ground_state": {"method": "r²SCAN+rVV10", "program": "our DFT code", "energy_above_hull_meV_per_atom": 404, "magnetic_order": "none"}, "notes_on_the_results": {"notes": ["What a shell has below the lowest energy that is counted, as in the 2s bands of N, O and F, is left out, so its count can be short. That limit may run through a band here, so the marks and centres of C 2p, H 1s and N 2p may depend on it.", "The remaining notes are on the crystal's structure and ground state.", "Its volume ends 7% smaller than in the measured structure from which it began. The calculation leaves out thermal and zero-point expansion."]}, "run_times": {"this_property": ["Our DFT code, r²SCAN+rVV10 single point with density of states (42 atoms, 4×4×4 k-mesh, 567-point k-mesh for the density of states): 1.8 min on 16 vCPUs (AMD EPYC)."]}}